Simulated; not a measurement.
{"formula": "ScCuAuIn", "space_group": "F-43m", "property": "Mössbauer parameters", "of": {"nucleus": "197Au"}, "method": {"name": "r²SCAN", "program": "dft", "known_error": "In our tests on ten salts, and no alloy, its splittings missed the measured ones by 0.4 mm/s on average, and by as much where they were small."}, "notes": ["The parameters are for atoms at rest. They are calculated with harder PAW data than usual. Velocities are for the γ ray of 77.3 keV.", "The line was fitted to shifts from −1.47 to +2.45 mm/s, so one outside that range may be further off.", "The values leave out spin–orbit coupling."], "structure": {"cell": {"a": 6.568}, "sites": [["Sc", "4a", 0, 0, 0], ["Cu", "4c", 0.25, 0.25, 0.25], ["Au", "4d", 0.75, 0.75, 0.75], ["In", "4b", 0.5, 0.5, 0.5]], "relaxed_in": "r²SCAN", "starting_structure": "a calculated one from the Open Quantum Materials Database"}, "values": {"sites": {"Au": {"isomer_shift_mm_per_s": null, "quadrupole_splitting_mm_per_s": 0}}}, "ground_state": {"method": "r²SCAN", "program": "dft", "energy_above_hull_meV_per_atom": 58, "magnetic_order": "none"}, "notes_on_the_results": {"notes": ["At Au the isomer shift comes out as +4.34 mm/s.", "By Löwdin's projections, Au's d orbitals hold 9.60 electrons. These counts move charge from anions to cations, so they compare only between sites with like neighbours, and to about 0.03 electron.", "The isomer shift is against a source in Pt, from the density at the nucleus by a straight line that is fitted to the measured shifts of 12 sites. It misses those by nearly a fifth of their range, so the shift isn't given as a value."]}, "run_times": {"this_property": ["r²SCAN single point with electric field gradients, 2 runs (4 atoms, 800 eV cutoff): 46 s (18×18×18 k-mesh) and 89 s (24×24×24 k-mesh) on 4 vCPUs (AMD EPYC).", "r²SCAN single point (4 atoms, 14×14×14 k-mesh): 17 s on 4 vCPUs (AMD EPYC).", "Together these used 10 vCPU-minutes."]}}